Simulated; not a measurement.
{"material": "A free film of monoclinic (P2₁/c) Hf0.5Zr0.5O2 with (100) faces, 6 layers of cations thick, at its crystal's own lattice, with 3 × (H2O taken up) on each face of the cell", "series": ["A free film of Hf0.5Zr0.5O2 with faces that come from the fluorite cube's {100}, 6 layers of cations thick, at its crystal's own lattice, with 3 × (H2O taken up) on each face of the cell. What changes is the phase and its face.", "A free film of monoclinic (P2₁/c) Hf0.5Zr0.5O2 with (100) faces, 6 layers of cations thick, at its crystal's own lattice, with both faces ended alike. What changes is the ending.", "A free film of a compound in the phase monoclinic (P2₁/c) with (100) faces, 6 layers of cations thick, at its crystal's own lattice, with 3 × (H2O taken up) on each face of the cell. What changes is the compound.", "A free film of monoclinic (P2₁/c) Hf0.5Zr0.5O2 with (100) faces, 6 layers of cations thick, at its crystal's own lattice, with n × (H2O taken up) on each face of the cell. What changes is the number n."], "method": "Plane-wave PAW DFT in VASP 6.6.1, with static nuclei and a 600 eV cutoff, on a neutral periodic film of Hf6Zr6O30H12 with 14 Å of vacuum and a dipole correction. It was cut from the crystal's r²SCAN+rVV10 structure (indexed on a cell of 5.107, 5.209 and 5.268 Å at 90.0°, 99.2° and 90.0°), with a face of 5.209 × 5.268 Å at 90.0°. Hf and Zr fill alternate planes, which cross the film. Energies are on a 2×2 k-mesh that is shifted off Γ. Levels are on a 2×2 one with Γ, which can miss a band's edge, and so are HSE06's energies, as differences from r²SCAN+rVV10's. One-shot HSE06 is HSE06's energy and levels on r²SCAN+rVV10's orbitals, without self-consistency. There is no vibrational energy, substrate or electrode. The learned potential PET-MAD, with an electrostatic term of ours, relaxed 633 arrangements of a face on 1 cut of the crystal, with the inside held, and then 48 whole films. It also relaxed 14 starts made from the forms that like films take at another thickness or strain, in a smaller cell or in a like compound, or from its own with Hf and Zr exchanged. This film comes from such a start. With steps from PET-MAD, r²SCAN+rVV10 relaxed 4 structures, and this is the lowest that keeps the phase. The others ended +0.13, +0.16 and +0.21 eV from it. No larger cell was searched, and no other phase unless this film or a like one fell into it. Every atom was free, with no symmetry. The other functionals' values are single points on that structure and on its crystal's. By our own marks, a film keeps its phase if at most a twentieth of its middle layers' bonds break, as few are new, and as vectors they lie within 0.42 Å of the crystal's on average. A bond that moves by over 1.2 Å counts as broken.", "known_errors": ["r²SCAN+rVV10's adsorption energies of water, with no vibrations, against 10 heats measured on oxides' powders: 39% off on average (our mark is 25%), and 10 are too large in size; the changes between them are 59% off (mark 50%), and 26 of 33 go the right way. This missed our marks.", "r²SCAN+rVV10's adsorption energies of water and ammonia, with no vibrations, against 6 from thermal desorption off single faces of TiO2 and MgO: 24% off on average (our mark is 25%), and 5 are too large in size; the changes between them are 40% off (mark 50%), and 6 of 6 go the right way. This met our marks.", "r²SCAN+rVV10's surface energies with water, against 7 measured on powders: 62% off on average (our mark is 25%), and 0 are too large in size; the changes between them are 92% off (mark 50%), and 13 of 17 go the right way. This missed our marks.", "The crystals' ionisation energies in HSE06, one-shot or self-consistent, against 9 from photoemission on oxides and GaN: 7% off on average (our mark is 10%), and 3 are too large in size; the changes between them are 71% off (mark 50%), and 24 of 27 go the right way. This missed our marks.", "A search with twice the effort, from another seed, found a lower form, by over 0.02 J/m², in 3 of 34 films with an ending or moved ions that keep their phase. The largest gain was 0.09 J/m², or 8% of their mean surface energy.", "The records give the forms so found, but a film with no such start may have missed as much.", "With hydrogen on the faces, the levels depend on which of several nearly tied arrangements is lowest. In 33 of our first 94 watered films with several forms, those within 0.1 eV of each other differed by over 0.5 eV in the vacuum's step, and by up to 1.9 eV, or 30% of an ionisation energy.", "In PBEsol, Quantum ESPRESSO's energies for each area differ from VASP's by 1.1% on average, in 82 of our bare films.", "On average over the 306 of our bare Hf0.5Zr0.5O2 films that had both, one-shot HSE06 differs from self-consistent HSE06 by 0.2% in the energy for each area, +0.05 eV (+0.6%) in the ionisation energy and +0.13 eV (+2.4%) in the gap."], "doubts": ["Some of these results are doubtful; see the notes after them."], "thickness_at_the_crystal's_density_nm": 1.51, "r²SCAN+rVV10_phase": "Of the 44 bonds that its middle has as cut, it has broken 0, and it has made 0 new. As vectors they lie 0.03 Å from the crystal's. The coordination there is 6.7. So it keeps its phase.", "energies": {"about": "The film's energy over that of its crystal and the gases, for the area of its two faces, so it's their mean. The cell takes up 6 H2O, as free molecules at 0 K.", "surface_energy_J_per_m2": {"r²SCAN+rVV10": -0.506, "r²SCAN": -0.492, "PBEsol": -0.518, "LDA": -0.968, "one-shot HSE06": -0.314, "HSE06": -0.322}, "the_compound's_usual_phase": "monoclinic (P2₁/c)", "the_film's_energy_over_that_phase's_crystal_and_the_gases_meV_per_cation": {"r²SCAN+rVV10": -144.4, "r²SCAN": -140.4, "PBEsol": -147.8, "LDA": -276.4, "one-shot HSE06": -89.6, "HSE06": -92.0}, "coverage": "10.93 × (H2O taken up) per nm²", "energy_of_the_change_from_the_bare_film_eV": {"for": "each (H2O taken up)", "r²SCAN+rVV10": -1.467, "r²SCAN": -1.329, "PBEsol": -1.264, "LDA": -1.647, "one-shot HSE06": -1.16, "HSE06": -1.163, "methods_agree_on_the_sign": "yes"}}, "r²SCAN+rVV10_stress": {"about": "The film's stress beyond its crystal's, as the mean of its two faces. It's positive where a face would shrink, and x is along the cell's first axis.", "surface_stress_N_per_m": {"xx": 0.25, "yy": -2.45, "xy": 0.24}}, "levels_eV": {"the_top's_vacuum_over_the_bottom's": {"r²SCAN+rVV10": 0.05, "r²SCAN": 0.05, "PBEsol": 0.05, "LDA": 0.05, "HSE06": 0.05}, "about_the_edges": "Against the vacuum beside each face. The film's own edges are its last filled and first empty levels, wherever in the film they lie. The crystal's edges are those of the bulk, placed by the mean potential at the middle layers' cations, so they leave out surface states and confinement.", "the_film's_own_edges": {"r²SCAN+rVV10": {"top": {"ionisation_energy": 5.15, "electron_affinity": 0.88}, "bottom": {"ionisation_energy": 5.1, "electron_affinity": 0.83}, "gap": 4.27}, "one-shot HSE06": {"top": {"ionisation_energy": 5.9, "electron_affinity": 0.71}, "bottom": {"ionisation_energy": 5.85, "electron_affinity": 0.66}, "gap": 5.18}, "HSE06": {"top": {"ionisation_energy": 5.86, "electron_affinity": 0.83}, "bottom": {"ionisation_energy": 5.81, "electron_affinity": 0.78}, "gap": 5.03}}, "the_crystal's_edges": {"r²SCAN+rVV10": {"top": {"ionisation_energy": 5.27, "electron_affinity": 1.01}, "bottom": {"ionisation_energy": 5.22, "electron_affinity": 0.96}, "gap": 4.27}, "one-shot HSE06": {"top": {"ionisation_energy": 6.01, "electron_affinity": 0.56}, "bottom": {"ionisation_energy": 5.96, "electron_affinity": 0.51}, "gap": 5.45}, "HSE06": {"top": {"ionisation_energy": 5.98, "electron_affinity": 0.62}, "bottom": {"ionisation_energy": 5.93, "electron_affinity": 0.57}, "gap": 5.35}}, "change_in_the_crystal's_ionisation_energy_from_the_bare_film_as_the_faces'_mean": {"r²SCAN+rVV10": -2.58, "one-shot HSE06": -2.58, "HSE06": -2.62, "methods_agree_on_the_sign": "yes"}}, "r²SCAN+rVV10_structure": {"about": "Coordinations are Hoppe's effective ones, with their weighted bond lengths. An anion's charge is Bader's, with its hydrogens'. A face's anions are those down to 1.2 Å under its outer layer of cations.", "space_group_within_0.05_A": "P1", "its_cut_leaves_two_like_faces": true, "the_crystal": {"coordination": 6.7, "bond_A": 2.134, "bader_charge_e": 2.66, "anions": ["4 O on 3 cations at 2.09 Å, -1.31 e", "4 O on 4 cations at 2.20 Å, -1.36 e"]}, "layers_of_cations_from_the_top": {"coordination": [6.8, 6.7, 6.7, 6.7, 6.7, 6.8], "bond_A": [2.132, 2.134, 2.134, 2.134, 2.134, 2.132], "bader_charge_e": [2.69, 2.67, 2.66, 2.66, 2.67, 2.69]}, "spacings_between_them_A": [2.785, 2.271, 2.791, 2.271, 2.785], "their_changes_from_the_crystal's_percent": [-0.2, 0.9, 0.0, 0.9, -0.2], "each_face's_anions_and_any_foreign_ones_inside": {"top": ["2 O on 3 cations at 2.09 Å, -1.30 e", "4 OH on 2 cations at 2.19 Å, -0.70 e", "1 OH2 on 0 cations, -0.02 e"], "bottom": ["2 O on 3 cations at 2.09 Å, -1.30 e", "4 OH on 2 cations at 2.19 Å, -0.70 e", "1 OH2 on 0 cations, -0.02 e"]}, "cell_A": [[5.209, 0.0, 0.0], [0.0, 5.268, 0.0], [0.0, 0.0, 35.0]], "fractional_positions": {"H": "0.6344 0.1452 0.7994; 0.6298 0.2430 0.7574; 0.2073 0.3769 0.7473; 0.3785 0.9506 0.7448; 0.9294 0.6361 0.7150; 0.5696 0.1283 0.7060; 0.4344 0.0131 0.2945; 0.0741 0.5070 0.2860; 0.6185 0.1991 0.2561; 0.7886 0.7595 0.2535; 0.3754 0.8931 0.2435; 0.3684 0.9722 0.2006", "O": "0.5205 0.2040 0.7797; 0.1760 0.3946 0.7203; 0.3176 0.8971 0.7199; 0.8041 0.7684 0.7088; 0.6969 0.2638 0.7083; 0.1851 0.7675 0.6541; 0.3132 0.2664 0.6537; 0.8163 0.0695 0.6363; 0.6782 0.5697 0.6353; 0.2588 0.0087 0.5800; 0.2455 0.5046 0.5798; 0.7452 0.9816 0.5656; 0.7591 0.4774 0.5654; 0.1582 0.8985 0.5114; 0.3378 0.3973 0.5105; 0.8380 0.2439 0.4904; 0.6585 0.7427 0.4896; 0.2596 0.1639 0.4354; 0.2456 0.6599 0.4354; 0.7464 0.1367 0.4210; 0.7596 0.6327 0.4209; 0.1810 0.0732 0.3652; 0.3187 0.5709 0.3650; 0.8139 0.3756 0.3472; 0.6864 0.8729 0.3468; 0.3094 0.8750 0.2927; 0.2014 0.3762 0.2920; 0.6796 0.2477 0.2812; 0.8226 0.7428 0.2804; 0.4840 0.9328 0.2212", "Hf": "0.0365 0.0815 0.6849; 0.5390 0.2487 0.6052; 0.0420 0.2371 0.5404; 0.5423 0.4043 0.4605; 0.0401 0.3926 0.3958; 0.5341 0.5555 0.3162", "Zr": "0.4677 0.5870 0.6847; 0.9629 0.7486 0.6052; 0.4610 0.7370 0.5403; 0.9613 0.9041 0.4606; 0.4640 0.8928 0.3956; 0.9655 0.0601 0.3160"}}, "notes_on_the_results": {"doubts": ["It lies on another cut of the crystal than the one that breaks the fewest bonds, on which it ended higher or left its phase. Like films may lie on either cut, and a difference between them can be mainly due to that.", "The bare film that its change counts from lies on another cut of the crystal, so that change includes rearranging the film from one cut to the other.", "Some of its molecules are on no cation, and can turn at little cost, so its levels and the vacuum's step are those of just one of many nearly tied arrangements."]}, "run_times": ["a crystal's r²SCAN+rVV10 relaxation in VASP, with steps from PET-MAD (12 atoms): 255 s on 16 vCPUs (AMD EPYC).", "a search of the faces with the learned potential PET-MAD, 5 runs (36 to 54 atoms): 131 to 642 s each on 16 vCPUs (AMD EPYC, Intel Xeon).", "a film's r²SCAN+rVV10 relaxation in VASP, with steps from PET-MAD, 7 runs (36 to 54 atoms): 414 to 1,316 s each on 16 vCPUs (AMD EPYC, Intel Xeon).", "relaxations with the learned potential PET-MAD, 6 runs (36 to 54 atoms): 20 to 46 s each on 8 vCPUs (AMD EPYC, Intel Xeon).", "a film's single points in VASP, in r²SCAN+rVV10, r²SCAN, PBEsol and the LDA, with Bader's charges by critic2, 2 runs (36 to 54 atoms): 462 to 879 s each on 16 vCPUs (Intel Xeon).", "a film's one-shot HSE06 single point in VASP, after one in r²SCAN+rVV10, 2 runs (36 to 54 atoms): 462 to 629 s each on 16 vCPUs (AMD EPYC, Intel Xeon).", "a film's HSE06 single point in VASP, after one in r²SCAN+rVV10, 2 runs (36 to 54 atoms): 2,430 to 2,833 s each on 32 vCPUs (AMD EPYC, Intel Xeon).", "a crystal's single points in VASP, in r²SCAN+rVV10, r²SCAN, PBEsol and the LDA, with Bader's charges by critic2 (12 atoms): 189 s on 8 vCPUs (AMD EPYC).", "a crystal's one-shot HSE06 single point in VASP, after one in r²SCAN+rVV10, 2 runs (12 atoms): 116 to 210 s each on 8 vCPUs (AMD EPYC).", "a crystal's HSE06 single point in VASP, after one in r²SCAN+rVV10 (12 atoms): 523 s on 16 vCPUs (Intel Xeon).", "a crystal's single points in VASP, in r²SCAN+rVV10, r²SCAN, PBEsol and the LDA, with Bader's charges by critic2 (12 atoms): 322 s on 16 vCPUs (AMD EPYC).", "a crystal's HSE06 single point in VASP, after one in r²SCAN+rVV10 (12 atoms): 929 s on 32 vCPUs (AMD EPYC).", "a molecule's r²SCAN+rVV10 relaxation in VASP, and its single points in the other functionals (3 atoms): 457 s on 16 vCPUs (AMD EPYC)."]}